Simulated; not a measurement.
{"title": "The resistivity that dilute Ti adds to Al3Nb", "method": "Plane-wave PAW DFT in our DFT code, at 570 eV with a Fermi–Dirac smearing of 0.1 eV. In a small cell of 64 sites, r²SCAN relaxed each defect from one or more shaken starts with no symmetry, and the lowest end was searched for lower electronic and magnetic states in each functional but LAK, which is run without spin, and only where r²SCAN finds no moment. A moment that gains under 0.01 eV is dropped. That form, and up to two within 0.2 eV of it, were then relaxed with their symmetry held in a large cell of 256 sites at the crystal's own lattice, which chose between them. The resistivity is that of a lone defect in the infinite metal, to all orders in the large cell's self-consistent potential (on 5×5×5 k-points), and is averaged over its equivalent sites and orientations. One at.% is one defect for each 100 of the crystal's atoms. The final runs, which give the resistivities, moments and energies (but for those of the next lowest ends), have a smearing of 0.03 eV instead, unless a doubt says otherwise. They start from the structures and moments that were found with 0.1 eV, and have no spin where there were no moments. PBEsol, RPBE and LAK take the same structure, scaled to their own volume of the crystal. It's the cold, dilute limit, with no phonons, clusters or Kondo effect, and with no spin–orbit coupling unless that is named.", "our tests": "In our r²SCAN tests on about ten symmetric defects in six good metals, a denser mesh or a smearing of 0.04 eV changed the resistivity by at most 2%, and a cell of half the size by at most 4% (or 5% for one very weak scatterer). On 28 impurities' places, about twice as many fresh starts of the same kinds found nothing lower by more than about 0.01 eV, but other kinds of start often did. The functionals' spread is no bound on the error. In the cases that have a smearing of 0.03 eV and a denser mesh, one or three fewer divisions changed about 1,000 resistivities with no moment by a median 0.1%, and none by over 10%. Of those with a moment, they changed 2 of 164 in compounds by over 10%, and 8 of 57 in elements. In nonmagnetic hosts they changed the cells' moments by a median 6%, and about one in six by over 20%. The lab check had a smearing of 0.1 eV. Where H, B, C, N, O, F, P, S, Cl or Ar stands for a host atom, it was also searched from farther off that site. That found a lower form or pair at about one site in five, as their records say. Other guests had that search only in a few roomy hosts. About 600 of the searched sites also had a wider search in VASP, which led to a still lower form or pair at about 4% of them, so some of the rest probably have one too.", "lab check": "This method passed its lab check on elemental metals. The main method differed from the measured residual resistivities of 67 solutes and vacancies, in 12 elemental metals, by 30% on average, where our limit for passing is 35%. The 6 vacancies were off by a factor of 1.6 on average (5 too high), and the 12 solutes in cobalt by a factor of 1.6 on average (11 too low). The worst was a magnetic solute, too low by a factor of 4.9 in r²SCAN, but within a quarter in three other functionals. The main method differed from 6 less certain values, among them Ru's only two, by a factor of 2.3 on average. We found no measurement for Rh, Ir or a compound.", "host": {"formula": "Al3Nb", "structure": "D022", "space group": "I4/mmm (139)", "a, b and c in r²SCAN, Å": [3.835, 3.835, 8.579]}, "defects": [{"defect": "Ti on the Al site 2b", "the added resistivity in the dilute limit, in µΩ·cm per at.%, as a mean over directions": {"r²SCAN": 66.2, "PBEsol": 71.4, "RPBE": 66.1, "LAK": 54.9}, "the methods' range, as % of their mean": 26, "that resistivity along each axis, in r²SCAN": {"a": 82.6, "c": 33.3}, "that resistivity from the small cell, in r²SCAN": {"relaxed": 69.8, "with the host's atoms left on their sites": 87.1}, "the relaxed defect, in r²SCAN": {"nearest atoms' distances from it, Å (and those of their sites in the perfect crystal)": ["4 Nb at 2.77 (2.71)", "8 Al at 2.87 (2.88)"], "largest move of a host atom, Å": 0.06, "swelling of the crystal at a fixed number of sites, Å³, from the stress": 2.9, "Bader charge, e": 0.97, "host atoms' median Bader charges, e": {"Nb": -0.6}}, "search": {"starts": 1}, "doubts": ["Some of these results are doubtful; see the notes after them."], "notes_on_the_results": {"doubts": ["Defects add very much in this crystal, as they do in semimetals. The value is only the slope at vanishing concentration, with the pure, cold crystal's Fermi level. A whole at.% would shift and blur the bands, and may add far less, as it may at room temperature."]}}, {"defect": "Ti on the Al site 4d", "the added resistivity in the dilute limit, in µΩ·cm per at.%, as a mean over directions": {"r²SCAN": 42.0, "PBEsol": 37.6, "RPBE": 41.4, "LAK": 53.0}, "the methods' range, as % of their mean": 35, "that resistivity along each axis, in r²SCAN": {"a": 34.8, "c": 56.3}, "that resistivity from the small cell, in r²SCAN": {"relaxed": 48.7, "with the host's atoms left on their sites": 50.2}, "the relaxed defect, in r²SCAN": {"nearest atoms' distances from it, Å (and those of their sites in the perfect crystal)": ["4 Al at 2.74 (2.71)", "4 Al at 2.86 (2.88)", "4 Nb at 2.86 (2.88)"], "largest move of a host atom, Å": 0.03, "swelling of the crystal at a fixed number of sites, Å³, from the stress": 4.1, "Bader charge, e": 1.05, "host atoms' median Bader charges, e": {"Nb": -0.6}}, "search": {"starts": 1}, "doubts": ["Some of these results are doubtful; see the notes after them."], "notes_on_the_results": {"doubts": ["Defects add very much in this crystal, as they do in semimetals. The value is only the slope at vanishing concentration, with the pure, cold crystal's Fermi level. A whole at.% would shift and blur the bands, and may add far less, as it may at room temperature.", "The small cell's value is 16% higher, so the large one's may not have converged."]}}, {"defect": "Ti on the Nb site", "the added resistivity in the dilute limit, in µΩ·cm per at.%, as a mean over directions": {"r²SCAN": 82.5, "PBEsol": 64.6, "RPBE": 69.6, "LAK": 98.8}, "the methods' range, as % of their mean": 43, "that resistivity along each axis, in r²SCAN": {"a": 53.1, "c": 141.0}, "that resistivity from the small cell, in r²SCAN": {"relaxed": 57.9, "with the host's atoms left on their sites": 63.3}, "the relaxed defect, in r²SCAN": {"nearest atoms' distances from it, Å (and those of their sites in the perfect crystal)": ["4 Al at 2.69 (2.71)", "8 Al at 2.86 (2.88)"], "largest move of a host atom, Å": 0.02, "swelling of the crystal at a fixed number of sites, Å³, from the stress": -0.2, "Bader charge, e": 0.82, "host atoms' median Bader charges, e": {"Nb": -0.59}}, "search": {"starts": 1}, "doubts": ["Some of these results are doubtful; see the notes after them."], "notes_on_the_results": {"doubts": ["Defects add very much in this crystal, as they do in semimetals. The value is only the slope at vanishing concentration, with the pure, cold crystal's Fermi level. A whole at.% would shift and blur the bands, and may add far less, as it may at room temperature.", "The small cell's value is 30% lower, so the large one's may not have converged."]}}], "where it sits": {"about": "Each place's energy over the lowest one's, in eV, with any host atom that it replaces returned to the crystal. Vibrations are left out, and this doesn't say how much dissolves. The energies depend on the host's chemical potentials, and are given at the two outer bounds, where one of its own point defects costs nothing. A compound that forms a second phase first can stop an eV or more short of either. A functional is left out if those defects lack it, or if in it they would form by themselves. A place that is lowest at both bounds is lowest at any composition, and otherwise these don't settle it.", "at the bound that is rich in Al": {"on the Al site 2b": {"r²SCAN": 3.18, "PBEsol": 3.02, "RPBE": 2.77}, "on the Al site 4d": {"r²SCAN": 3.56, "PBEsol": 3.4, "RPBE": 3.12}, "on the Nb site": {"r²SCAN": 0.0, "PBEsol": 0.0, "RPBE": 0.0}}, "at the bound that is rich in Nb": {"on the Al site 2b": {"r²SCAN": 0.0, "PBEsol": 0.0, "RPBE": 0.0}, "on the Al site 4d": {"r²SCAN": 0.39, "PBEsol": 0.39, "RPBE": 0.35}, "on the Nb site": {"r²SCAN": 1.07, "PBEsol": 0.94, "RPBE": 0.91}}, "halfway between those": {"on the Al site 2b": {"r²SCAN": 1.05, "PBEsol": 1.04, "RPBE": 0.93}, "on the Al site 4d": {"r²SCAN": 1.44, "PBEsol": 1.43, "RPBE": 1.28}, "on the Nb site": {"r²SCAN": 0.0, "PBEsol": 0.0, "RPBE": 0.0}}}, "series": ["The resistivity of Ti in place of an atom in conductors for wiring (those whose own defects typically add over 60 µΩ·cm per at.%)", "The resistivity of foreign atoms on the Al site 2b of Al3Nb", "The resistivity of foreign atoms on the Al site 4d of Al3Nb", "The resistivity of foreign atoms on the Nb site of Al3Nb"], "structures, in r²SCAN": {"crystal": {"primitive vectors, Å": [[-3.8346, 0.0, 0.0], [0.0, 3.8346, 0.0], [1.9173, -1.9173, -4.2896]], "atoms, Å": ["Al -1.9173 1.9173 0", "Al 0 1.9173 -2.1448", "Al -1.9173 0 -2.1448", "Nb 0 0 0"], "supercell, in primitive vectors": [[2, 2, 4], [-1, -5, -2], [3, -1, -2]]}, "Ti on the Al site 2b": {"place in the crystal, Å": [-1.917, 1.917, 0.0], "nearest atoms, from there": ["Ti 0 0 0", "Nb -1.958 1.958 0", "Nb 1.958 -1.958 0", "Nb 1.958 1.958 0", "Nb -1.958 -1.958 0", "Al 1.936 0 -2.117", "Al 0 -1.936 -2.117", "Al 0 1.936 2.117", "Al -1.936 0 2.117", "Al 0 1.936 -2.117", "Al -1.936 0 -2.117", "Al 0 -1.936 2.117", "Al 1.936 0 2.117", "Al 0 -3.843 0", "Al 0 3.843 0", "Al -3.843 0 0", "Al 3.843 0 0", "Nb 0 0 -4.26", "Nb 0 0 4.26"]}, "Ti on the Al site 4d": {"place in the crystal, Å": [0.0, 1.917, -2.145], "nearest atoms, from there": ["Ti 0 0 0", "Al -1.939 -1.939 0", "Al -1.939 1.939 0", "Al 1.939 1.939 0", "Al 1.939 -1.939 0", "Nb -1.909 0 -2.127", "Nb 0 -1.909 2.127", "Nb 0 1.909 2.127", "Nb 1.909 0 -2.127", "Al -1.923 0 2.12", "Al 0 1.923 -2.12", "Al 0 -1.923 -2.12", "Al 1.923 0 2.12", "Al 0 -3.837 -0.02", "Al 0 3.837 -0.02", "Al -3.837 0 0.02", "Al 3.837 0 0.02", "Al 0 0 -4.305", "Al 0 0 4.305", "Al -3.84 1.927 -2.136", "Al -1.927 -3.84 2.136", "Al 3.84 1.927 -2.136", "Al -1.927 3.84 2.136", "Al -3.84 -1.927 -2.136", "Al 1.927 -3.84 2.136", "Al 3.84 -1.927 -2.136", "Al 1.927 3.84 2.136"]}, "Ti on the Nb site": {"place in the crystal, Å": [0.0, 0.0, 0.0], "nearest atoms, from there": ["Ti 0 0 0", "Al -1.904 -1.904 0", "Al -1.904 1.904 0", "Al 1.904 -1.904 0", "Al 1.904 1.904 0", "Al 0 -1.911 -2.13", "Al 0 1.911 -2.13", "Al -1.911 0 -2.13", "Al -1.911 0 2.13", "Al 0 1.911 2.13", "Al 1.911 0 2.13", "Al 0 -1.911 2.13", "Al 1.911 0 -2.13", "Nb 0 -3.843 0", "Nb 0 3.843 0", "Nb -3.843 0 0", "Nb 3.843 0 0", "Al 0 0 -4.274", "Al 0 0 4.274"]}}, "run_times": ["r²SCAN relaxation of the perfect crystal in our DFT code (4 atoms): 12 s on 8 vCPUs (AMD EPYC).", "r²SCAN relaxations from several starts, without symmetry, in our DFT code, 3 runs (64 atoms): 191 to 623 s each on 16 vCPUs (AMD EPYC, Intel Xeon Platinum 8488C).", "r²SCAN search for lower electronic states in our DFT code, 3 runs (64 atoms): 182 to 293 s each on 16 vCPUs (AMD EPYC, Intel Xeon 6975P-C).", "PBEsol stresses of the perfect crystal, for its volume, in our DFT code (4 atoms): 12 s on 8 vCPUs (AMD EPYC).", "PBEsol search for lower electronic states in our DFT code, 3 runs (64 atoms): 82 to 111 s each on 16 vCPUs (AMD EPYC, Intel Xeon, Intel Xeon 6975P-C).", "RPBE stresses of the perfect crystal, for its volume, in our DFT code (4 atoms): 12 s on 8 vCPUs (AMD EPYC).", "RPBE search for lower electronic states in our DFT code, 3 runs (64 atoms): 110 to 207 s each on 16 vCPUs (AMD EPYC 9755, Intel Xeon 6975P-C).", "r²SCAN relaxation in our DFT code, 3 runs (256 atoms): 86 to 226 s each on 16 vCPUs (AMD EPYC).", "r²SCAN residual resistivity in our DFT code, 12 runs (64 to 256 atoms): 10 to 52 s each on one H100.", "r²SCAN single point on the perfect supercell in our DFT code, 2 runs (64 to 256 atoms): 6 to 126 s each on 16 vCPUs (AMD EPYC, Intel Xeon).", "r²SCAN single point on the perfect supercell in our DFT code (256 atoms): 10 s on one H100.", "PBEsol residual resistivity in our DFT code, 6 runs (256 atoms): 25 to 34 s each on one H100.", "PBEsol single point on the perfect supercell in our DFT code (256 atoms): 89 s on 16 vCPUs (Intel Xeon).", "PBEsol single point on the perfect supercell in our DFT code (256 atoms): 9 s on one H100.", "RPBE residual resistivity in our DFT code, 6 runs (256 atoms): 26 to 52 s each on one H100.", "RPBE single point on the perfect supercell in our DFT code (256 atoms): 59 s on 16 vCPUs (AMD EPYC).", "RPBE single point on the perfect supercell in our DFT code (256 atoms): 26 s on one H100.", "LAK stresses of the perfect crystal, for its volume, in our DFT code (4 atoms): 38 s on 8 vCPUs (Intel Xeon).", "LAK residual resistivity in our DFT code, 6 runs (256 atoms): 31 to 66 s each on one H100.", "r²SCAN stresses of the perfect crystal, for its volume, in our DFT code (4 atoms): 24 s on 8 vCPUs (AMD EPYC)."]}